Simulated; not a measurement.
{"step": "SiHI2* → SiHI* + I*", "face": "PtSi(011)", "about": "Part of a network of reactions for the thermal atomic layer deposition of PtSi on itself. The slab was cut from the crystal at rev-vdW-DF2's lattice (a = 5.657, b = 3.626, c = 5.967 Å), and is 8.2 Å thick, with its lowest 50% of atoms held and Si outermost. In rev-vdW-DF2 it had the lowest surface energy of 37 endings of 9 low-index faces that aren't polar, each in its smallest cell, at chemical potentials midway between those of the film's equilibria with its two neighbouring solids. In rev-vdW-DF2's tests of this slab with Cl, CO and an adatom, a finer k-mesh than the energies' moved an energy of adsorption by up to 0.02 eV (1.4%), and more held layers by 0.11 eV (9.7%), where the percentages are of those energies' mean size.", "method": "Plane-wave PAW DFT in our DFT code. rev-vdW-DF2 made the structures and vibrations, from starts that learned potentials proposed, and r²SCAN+rVV10, optB88-vdW and RPBE are single points on those structures. optB88-vdW is close kin to rev-vdW-DF2, so their agreement shows little, and RPBE has no dispersion, so it binds large fragments too weakly. A star marks what is adsorbed. Each fragment is alone in its cell on a clean face, where a film that grows is crowded and rough. Energies are electronic, with no zero-point energy unless they say so. The slab is Pt48Si48, with its lowest 48 atoms held, in a cell of 1.58 nm² by 25 Å, with a dipole correction. Its k-mesh is 2×2 shifted for structures and 2×2 shifted for energies, which are extrapolated from a Gaussian smearing of 0.2 eV. Each energy had a search for lower electronic states. rev-vdW-DF2's also tested for a magnet, and the other methods have spin only where it found one. Wavenumbers are with the slab held still, so by the reduced mass the stretch of a bond to one of its atoms is too low, by up to about half where that atom is much the lighter. Reactants and products are each at their lowest found, and apart, from runs that aren't among those timed here. Atoms count as bonded within 1.22 times the sum of their covalent radii plus 0.1 Å, and hollows of different stacking aren't told apart.", "search": "The learned potential PET-MAD began 18 scans and 40 guesses with the bonds half made, and refined the lowest, which it also tried at 24 other places. Another learned potential climbed from 32 copies of the lowest tops. DFT tried 4 of the lowest paths, and a lower one may exist. Moves between sites and conformers are taken to be faster than the step. One calculator jumped between all these structures, which is the likely cause of any warning on its trajectory's energy.", "known_errors": ["Against 15 barriers of small molecules on Ru, Rh, Ir and NiAl, derived from measurements (three are those of functionals that match molecular beams, one of them RPBE), the mean absolute error was 0.41 eV (46% of the mean size) in rev-vdW-DF2, 0.50 (55%) in r²SCAN+rVV10, 0.35 (39%) in optB88-vdW and 0.16 (18%) in RPBE. On average rev-vdW-DF2 put the 7 from the gas 0.56 eV (77%) too low, the 5 splittings on the surface 0.29 eV (31%) too low and the 3 recombinations 0.28 eV (22%) too high. In rev-vdW-DF2, 29 differences between them of over 0.2 eV (0.87 on average) were 58% off, and 86% had the right sign. So rev-vdW-DF2 missed our pass mark (0.2 eV and 25%, with differences under 50% off and 85% right in sign). RPBE met it. Trends between faces are barely tested. No measured case had a halogen, a precursor or a large ligand, or was on Mo or a silicide.", "A random 162 steps were searched again on PET-MAD alone, about three times as hard and from another seed. In rev-vdW-DF2 its top was over 0.1 eV lower (about 14% of a typical barrier) in 24, and that much higher in 11. Only 10 of the lower ones were converged saddles that lead to the products, and those were at most 0.5 eV lower.", "As a test of the program alone, VASP made r²SCAN+rVV10 single points on the same structures for 1099 steps of smaller fragments without spin. Its barriers differed from our DFT code's by a mean 0.004 eV (0.6% of their mean size), and by at most 0.03."], "outcome": "The top is a saddle that was converged on DFT's forces, with a negative curvature along its mode. DFT relaxations from its two sides gave the structures before and after it. Those could stop at 0.05 eV/Å, so either may be a shelf and no true minimum.", "top_above_the_reactants_eV": {"rev-vdW-DF2": 0.15, "r²SCAN+rVV10": 0.21, "optB88-vdW": 0.2, "RPBE": 0.57, "range": "0.42 eV, 149% of their mean size (0.06 eV without RPBE)"}, "reaction_energy_eV": {"rev-vdW-DF2": -0.43, "r²SCAN+rVV10": -0.43, "optB88-vdW": -0.38, "RPBE": -0.22, "range": "0.21 eV, 58% of their mean size (0.05 eV without RPBE)", "signs": "agree"}, "rates": {"about": "By transition-state theory, at kT/h over the highest in free energy of the top and the two sides, with no tunnelling, diffusion or count of equivalent paths. Where two fragments meet, a constant is per site, and is to be multiplied by both coverages. The adsorbate's atoms vibrate harmonically on a rigid slab, with imaginary modes and those under 50 cm⁻¹ raised to that, which understates the entropy of what is loosely bound.", "°C": [200, 300, 400], "forward": {"rev-vdW-DF2_zero_point_change_to_the_top_eV": -0.02, "rev-vdW-DF2_prefactor_over_the_top_at_300_°C_per_s": "2.1e+12", "log10_rate_constant_per_s": {"rev-vdW-DF2": [10.9, 11.2, 11.4], "r²SCAN+rVV10": [10.3, 10.6, 10.9], "optB88-vdW": [10.4, 10.8, 11.0], "RPBE": [6.5, 7.5, 8.2], "range": [4.4, 3.7, 3.2], "range_without_RPBE": [0.6, 0.6, 0.5]}}, "backward": {"rev-vdW-DF2_zero_point_change_to_the_top_eV": -0.01, "rev-vdW-DF2_prefactor_over_the_top_at_300_°C_per_s": "2.3e+12", "log10_rate_constant_per_s": {"rev-vdW-DF2": [6.3, 7.4, 8.1], "r²SCAN+rVV10": [5.6, 6.8, 7.6], "optB88-vdW": [6.2, 7.3, 8.1], "RPBE": [4.0, 5.5, 6.5], "range": [2.3, 1.9, 1.6], "range_without_RPBE": [0.7, 0.6, 0.5]}}}, "in_rev-vdW-DF2": {"apart": {"SiHI2*": "Si to 1 Si", "I*": "I to 1 Si", "SiHI*": "Si to 2 Pt and 1 Si"}, "along_the_path": {"before": {"eV_against_the_top_on_the_structures_mesh": -0.06, "parting_Si2–I4_Å": 2.71, "bonded": "I to 1 Si (×2); Si to 1 Pt"}, "top": {"eV_against_the_top_on_the_structures_mesh": 0.0, "parting_Si2–I4_Å": 2.77, "bonded": "Si to 1 Pt; I to 1 Si"}, "after": {"eV_against_the_top_on_the_structures_mesh": -0.43, "parting_Si2–I4_Å": 4.09, "bonded": "Si to 1 Pt and 1 Si; I to 1 Si"}}, "at_the_top": {"bonds_to_the_slab_Å": {"Si2–Pt(s)": [2.39], "I4–Si(s)": [2.63]}, "own_bonds_Å": {"I1–Si2": 2.51, "Si2–H3": 1.5, "Si2–I4": 2.77}, "bader_charge_e": 0.09, "bader_charges_e": {"I1": -0.43, "Si2": 1.46, "H3": -0.62, "I4": -0.32}, "work_function_eV": {"clean": 5.07, "with_it": 4.9}, "d_band_centre_of_the_bonded_atoms_when_clean_eV": -3.52, "largest_move_of_a_slab_atom_Å": 0.21, "wavenumbers_cm-1": "11 27 45 48 80 94 142 240 347 595 687 2084", "structure_Å": "I1 0.00 0.00 2.53; Si2 -0.29 -2.29 1.53; H3 0.19 -3.16 2.65; I4 -2.95 -2.61 2.24; Pt(s) 0.14 -2.85 -0.76; Si(s) -3.83 -2.06 -0.18"}}, "doubts": ["Some of these results are doubtful; see the notes after them."], "notes_on_the_results": {"doubts": ["On a rigid slab the saddle has no imaginary mode, so its lowest one is left out of the rates."]}, "run_times": ["a search for a fragment's poses with the learned potential PET-MAD (100 atoms): 682 s on 16 vCPUs (AMD EPYC).", "a search for a step's saddles with the learned potential PET-MAD (100 atoms): 890 s on 16 vCPUs (AMD EPYC).", "rev-vdW-DF2 search for a saddle and its ends in our DFT code, with the learned potential PET-MAD choosing the steps, 2 runs (100 atoms): 729 to 981 s each on 16 vCPUs (AMD EPYC).", "rev-vdW-DF2 relaxation of a slab in our DFT code (96 atoms): 43 s on 16 vCPUs (AMD EPYC).", "rev-vdW-DF2 single point on a slab in our DFT code, with a search for lower electronic states, 3 runs (96 to 100 atoms): 25 to 390 s each on 16 vCPUs (AMD EPYC).", "r²SCAN+rVV10 single point on a slab in our DFT code, with a search for lower electronic states, 2 runs (96 to 100 atoms): 137 to 186 s each on 16 vCPUs (AMD EPYC).", "optB88-vdW single point on a slab in our DFT code, with a search for lower electronic states, 2 runs (96 to 100 atoms): 42 to 90 s each on 16 vCPUs (AMD EPYC).", "RPBE single point on a slab in our DFT code, with a search for lower electronic states, 2 runs (96 to 100 atoms): 25 to 95 s each on 16 vCPUs (AMD EPYC, Intel Xeon).", "searches for saddles and their ends with a learned potential, and not DFT (100 atoms): 15 s on one shared H100.", "rev-vdW-DF2 force constants of an adsorbate by finite differences in our DFT code (100 atoms): 542 s on 16 vCPUs (AMD EPYC)."]}